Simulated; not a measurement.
{"formula": "Sr2Au3", "space_group": "Cmcm", "property": "Mössbauer parameters", "of": {"nucleus": "197Au"}, "method": {"name": "r²SCAN", "program": "dft", "known_error": "Those of linear gold(I) were 11 to 38% too small, and those of square-planar gold(III) up to 1.9 mm/s off, most of all where the measured one is near zero."}, "notes": ["Spin–orbit coupling is left out, which can move the gradients at and beside Au. In our tests it moved some heavy elements' by next to nothing, and Bi's in Bi₂Se₃ by over half.", "The line was fitted to shifts from −1.47 to +2.45 mm/s, so one outside that range may be further off."], "values": {"sites": {"Au1": {"isomer_shift_mm_per_s": null, "quadrupole_splitting_mm_per_s": 2.61, "Vzz_1e21_V_per_m2": 23.2, "asymmetry": 0.6, "Vzz_axis": "along a"}, "Au2": {"isomer_shift_mm_per_s": null, "quadrupole_splitting_mm_per_s": 2.88, "Vzz_1e21_V_per_m2": 27.1, "asymmetry": 0.05, "Vzz_axis": "along a"}, "Au3": {"isomer_shift_mm_per_s": null, "quadrupole_splitting_mm_per_s": 2.11, "Vzz_1e21_V_per_m2": 19.6, "asymmetry": 0.28, "Vzz_axis": "along a"}}}, "structure": {"cell": {"a": 4.102, "b": 28.784, "c": 4.636}, "sites": [["Sr", "4c", 0, 0.0703, 0.25], ["Sr", "4c", 0, 0.7962, 0.25], ["Au", "4c", 0, 0.3803, 0.25], ["Au", "4c", 0, 0.4751, 0.25], ["Au", "4c", 0, 0.679, 0.25]], "relaxed_in": "r²SCAN", "starting_structure": "a calculated one from the Alexandria database"}, "ground_state": {"method": "r²SCAN", "program": "dft", "energy_above_hull_meV_per_atom": 10, "magnetic_order": "none"}, "notes_on_the_results": {"notes": ["The parameters are for atoms at rest. Velocities are for the γ ray of 77.3 keV. The splitting has the sign of eQVzz, for the ground level's tabulated quadrupole moment Q of +547 mb (Stone, IAEA, INDC(NDS)-0833, 2021). A site's number counts its element's sites in the structure's order.", "At Au1 the isomer shift comes out as +5.66 mm/s.", "At Au2 the isomer shift comes out as +5.02 mm/s.", "At Au3 the isomer shift comes out as +6.40 mm/s.", "By Löwdin's projections in the DFT code, Au1's d orbitals hold 9.74 electrons, and dxy + dx²−y² − (dxz + dyz)/2 − dz² is −0.01, with z along the axis of Vzz; Au2's d orbitals hold 9.74 electrons, and dxy + dx²−y² − (dxz + dyz)/2 − dz² is −0.02, with z along the axis of Vzz; Au3's d orbitals hold 9.72 electrons, and dxy + dx²−y² − (dxz + dyz)/2 − dz² is −0.01, with z along the axis of Vzz. These counts move charge from anions to cations, so they compare only between sites with like neighbours, and to about 0.03 electron. A positive imbalance makes Vzz more positive, but uneven p orbitals, which aren't counted, often outweigh it.", "The isomer shift is against a source in Pt, from the density at the nucleus by a straight line that is fitted to the measured shifts of 12 sites. It misses those by nearly a fifth of their range, so the shift isn't given as a value."]}, "run_times": {"this_property": ["r²SCAN single point with electric field gradients (10 atoms, 1,440 k-points): 4.7 min on 4 vCPUs (Intel Xeon).", "r²SCAN single point with electric field gradients on a coarser k-mesh as a check (10 atoms, 880 k-points): 74 s on 4 vCPUs (Intel Xeon).", "r²SCAN single point (10 atoms, 432 k-points): 19 s on 16 vCPUs (AMD EPYC).", "Together these used 29 vCPU-minutes."]}}